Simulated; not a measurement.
{"formula": "Pb(OH)I", "space_group": "Pnma", "property": "point defect", "of": {"defect": "O vacancy"}, "method": {"name": "r²SCAN supercell at one k-point, searched from several starting structures in PBEsol, corrected for its size, and set against HSE06's band edges", "program": "VASP 6.6.1, with our DFT code for the band edges and the permittivity, and pydefect 0.10.1 for the correction", "known_error": "Seven anion vacancies' levels were 0.6 eV from measured ones on average; formation energies were 0.5 eV off for Schottky and Frenkel pairs, nearly all in halides, and a like calculation of neutral oxygen vacancies was 0.8 eV off."}, "notes": ["Charges from +4 to −2 were calculated, in a supercell of 64 atoms whose images lie 11.6 Å apart. There, at one mean-value k-point, away from Γ, VASP relaxed 14 defect structures with PBEsol, and then, with r²SCAN, the best at each charge that the defect held. A relaxation stops, often at its first step in the second functional, once it is predicted to gain under 4 meV more in the first or 8 meV in the second, and that gain is counted. One that runs out of steps may have up to 50 meV left. The size correction (after Kumagai and Oba) uses a static permittivity of 16 to 40 by axis.", "The remaining notes are on the crystal's structure and ground state.", "The gap in r²SCAN is typically 20 to 30% too narrow, by our tests.", "With spin–orbit coupling a gap in r²SCAN is usually too narrow, so it needn't be nearer the real one than the gap without."], "caution": "Some of these results are doubtful; see the notes after them.", "values": {"host_band_gap_eV": 3.68, "stable_charges": [2, 0, -2], "transition_levels": [{"charges": "+2/0", "above_valence_band_eV": 1.28, "below_conduction_band_eV": 2.4}, {"charges": "0/-2", "above_valence_band_eV": 3.35, "below_conduction_band_eV": 0.33}], "formation_energy_with_fermi_level_at_valence_band_top_eV": {"+2": -1.08, "0": 1.49, "-1": 4.96, "-2": 8.2}, "formation_energy_with_fermi_level_in_mid_gap_eV": 1.49, "growth_for_these_energies": {"chemical_potentials_from_elements_at_0_K_eV": {"O": -2.12}, "in_equilibrium_with": ["I₂ gas at 1000 K and 1 bar", "solid Pb₃O₂I₂ from the Materials Project", "solid Pb₃O₂(OH)I (structure by analogy)"]}, "opposite_growth": {"chemical_potentials_from_elements_at_0_K_eV": {"O": -1.72}, "in_equilibrium_with": ["H₂ gas at 1000 K and 1 bar", "solid H₂O from the Materials Project", "solid Pb₃O₂(OH)I (structure by analogy)"], "adds_to_formation_energy_eV": 0.4}, "capture_of_a_carrier": {"charge_before": -2, "captures": "hole", "zero_phonon_line_eV": 3.24, "relaxation_energy_eV": 0.71, "mean_phonon_energy_meV": 35, "huang_rhys_factor": null, "classical_barrier_to_nonradiative_capture_eV": 2.26, "emission_peak_if_radiative_eV": 2.53, "emission_width_at_300_K_eV": 0.48}}, "structure": {"cell": {"a": 7.913, "b": 4.233, "c": 10.558}, "sites": [["Pb", "4c", 0.1803, 0.25, 0.0794], ["O", "4c", 0.3858, 0.25, 0.4656], ["H", "4c", 0.3145, 0.25, 0.3911], ["I", "4c", 0.4483, 0.25, 0.819]], "relaxed_in": "r²SCAN", "starting_structure": "a calculated one from the Materials Project"}, "ground_state": {"method": "r²SCAN", "program": "our DFT code", "energy_above_hull_meV_per_atom": 0, "magnetic_order": "none"}, "notes_on_the_results": {"notes": ["Aligned by the mean electrostatic potential, HSE06's valence-band top lies 0.34 eV below r²SCAN's, and its conduction-band bottom 0.11 eV above r²SCAN's, whose gap is 3.23 eV with the supercell's settings. These values leave out spin–orbit coupling, which narrows the ground state's gap by 0.61 eV. Unless it is said below, a deep level stays put while those edges move, so its depth changes by that edge's shift.", "The level (+2/0) takes more than one electron at once (negative U), and there the charge +1 lies 1.16 eV higher. The level (0/−2) takes more than one electron at once (negative U), and there the charge −1 lies 0.12 eV higher.", "At a charge of +2, one H atom nearby moves 2.1 Å away from the site, and then has 2 I at 1.85 to 2.01 Å. At a charge of 0, one H atom nearby moves 1.1 Å, into the empty site, and then has 3 Pb at 2.09 to 2.50 Å. At a charge of −2, one H atom nearby moves 1.3 Å, into the empty site, and then has 2 Pb at 1.96 to 2.15 Å.", "By these energies the crystal can't form from H₂, I₂ and O₂ at 1000 K and 1 bar (−0.71 eV for H, −1.06 eV for I and −1.10 eV for O), so the growth that needs the least of those gases is taken, whether or not it is the best.", "At a charge of −2 the defect can capture a hole from the valence-band top, which frees 3.24 eV. The atoms then move, by 10.2 amu^½ Å in mass-weighted distance, and give 0.71 eV to phonons, so the emission peaks at 2.53 eV. Of that relaxation, 0.26 eV is the correction for the cell's size, mostly for the ions' polarisation beyond it. The motion and its forces are only those within the cell. By the forces that set off that motion, the phonons' mean energy is 35 meV, and so the Huang–Rhys factor is 20. That makes the band 0.37 eV wide at half its height in the cold, and 0.48 eV at 300 K. The two states' parabolas cross 2.3 eV up, which is the classical barrier to capture without light. Any error in HSE06's gap passes into these energies. This capture is at the level (−1/−2), 3.24 eV above the valence-band top and 0.45 eV below the conduction-band bottom. That isn't among the levels above, since the state at a charge of −1 misses being stable by 0.12 eV where it comes nearest. In that state, with one unpaired electron and 69% of the atoms' spin on three Pb, one H atom nearby moves 1.1 Å, into the empty site, and then has 3 Pb at 2.14 to 2.50 Å. Stiff modes rule the phonons' mean energy, and far softer ones the atoms' motion, so that Huang–Rhys factor can't be trusted. The hole is taken from its band's edge, though by this method it first traps itself in this crystal, by 0.36 eV, which would lower the zero-phonon line by as much. In our tests in GaN, this method's emission peaks were 0.15 to 0.9 eV too low.", "With the Fermi level at the valence-band top, the formation energy is 1.37 eV at a charge of +1. By these runs that charge is never stable.", "With the Fermi level less than 0.54 eV above the valence-band top its energy is below zero, so it would form until it had pushed the Fermi level back.", "At a charge of 0 it has in effect become H on O's site beside a vacancy of H. No barrier to that change was calculated, so a plain vacancy may persist, with other levels. Only the nearest neighbours are listed, so longer bonds may be left out. In such a compound of Pb, HSE06's gap may be too wide as well as too narrow, and the levels' depths err with it. The edges' error also passes into the formation energies of charged states, and of those with a shallow or localised carrier."]}, "run_times": {"this_property": ["Our DFT code, r²SCAN single point, 2 runs (16 atoms): 11 s (36 k-points) and 21 s (120 k-points) on 4 vCPUs (AMD EPYC).", "Our DFT code, HSE06 single point with band energies (16 atoms, 20 k-points, bands at 7 k-points): 1.8 min on 16 vCPUs (AMD EPYC).", "Our DFT code, r²SCAN single point with band energies (16 atoms, 72 k-points, bands at 4 k-points): 24 s on 4 vCPUs (Intel Xeon).", "Our DFT code, r²SCAN DFPT Γ-point phonons, permittivity and Born charges with their ground state (16 atoms, 36 k-points, further k-points of its own for the field's response): 91 s on 16 vCPUs (Intel Xeon).", "Our DFT code, r²SCAN DFPT Γ-point phonons with their ground state (16 atoms, 120 k-points): 77 s on 16 vCPUs (Intel Xeon).", "pydefect, finite-size charge corrections, 18 runs: 2 to 4 s each on 4 vCPUs, summing to 40 s.", "Its runs, timed or not, include those on the perfect crystal, and any on an element, but not those behind its hull of competing phases."]}}